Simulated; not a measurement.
{"formula": "BaAgGaSn2", "space_group": "I-4m2", "property": "Bader charges", "method": {"name": "r²SCAN, with Bader's analysis of the density", "program": "our DFT code", "known_error": "In our tests on over 100 crystals, our DFT code's and VASP's mean charges of an element differed by 0.01 e in the median, and by about 0.3 e at most, in perchlorates, where our DFT code's match a calculation with all the electrons."}, "notes": ["A Bader charge is not an oxidation state: in a salt it's usually smaller, and in an alloy it also counts how the atoms share the space.", "Our own script averages the atoms' charges, and gives any maximum of the density on a bond between two like atoms of a non-metal or metalloid to those atoms.", "Electrons between the atoms, as in an electride, count as an atom's unless the density has a maximum there.", "The values leave out spin–orbit coupling."], "values": {"mean_charges_e": {"Ba": 1.29, "Ag": -0.43, "Ga": -0.13, "Sn": -0.36}, "mean_basin_volumes_Å3": {"Ba": 28.6, "Ag": 24.7, "Ga": 22.9, "Sn": 30.1}}, "structure": {"cell": {"a": 4.905, "c": 11.337}, "sites": [["Ba", "2a", 0, 0, 0], ["Ag", "2c", 0, 0.5, 0.25], ["Ga", "2d", 0, 0.5, 0.75], ["Sn", "4e", 0, 0, 0.3735]], "relaxed_in": "r²SCAN", "starting_structure": "a calculated one from the Alexandria database"}, "ground_state": {"method": "r²SCAN", "program": "our DFT code", "energy_above_hull_meV_per_atom": 31, "magnetic_order": "none"}, "run_times": {"this_property": ["Our DFT code, r²SCAN single point with Bader charges (5 atoms, 600 k-points): 21 s on 4 vCPUs (AMD EPYC)."]}}